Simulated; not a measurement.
{"formula": "Cu3MgFe2O8", "space_group": "R-3m", "property": "orbital make-up of the electronic states", "method": {"name": "r²SCAN+U (U = 3 eV on Cu and 2.5 eV on Fe), with Löwdin's projections of the states", "program": "our DFT code", "known_error": "In our tests on eleven compounds of Cr to Ni, VASP's U, which acts on other orbitals than our DFT code's, gave the d states 1 to 9 points more of the valence edge, in one made the lowest empty state another band's, and moved the d states' centre up by up to 0.4 eV and the anion's p down by up to 0.6 in the five where those were compared, while another choice of orbitals often changes a share by 10 to 60% of itself."}, "notes": ["Our DFT code projects the states on free atoms' orbitals, made orthogonal by Löwdin's method, and our own script averages over energy, so counts and shares are approximate.", "A shell's centre is the mean energy of the middle 80% of its filled states, over all its element's atoms, and its marks are the means around their 10% and 90% points. Its count includes its share of the bonds, so a formally empty shell has one too.", "What a shell has below the lowest energy that is counted, as in the 2s bands of N, O and F, is left out, so its count can be short.", "Energies are from the Fermi level, and states are counted down to −12 eV. A shell may have gaps between its marks, so its centre is a mean and needn't be a level. Weight in a distant band can pull a mark far out, and the centre too.", "The U lowers the filled states of the shell that it acts on and raises the empty ones, so these figures depend on its size.", "Densities of states are of both spins, and are converged to about 5%, except beside narrow peaks and in dips. Those at the Fermi level are averaged over about 0.1 eV, so beside a steep edge they take in its tail.", "The rest of the states lies in shells that aren't named, such as most elements' outer s, or in no orbital, as between the atoms. Most metals' empty p shells aren't projected on, so their neighbours' counts and shares take in part of that weight.", "The remaining notes are on the crystal's structure and ground state.", "r²SCAN+U can choose the wrong magnetic order, or give one to a crystal that really has none."], "caution": "The crystal's structure or ground state is in some doubt; see the notes after the results.", "structure": {"cell": {"a": 5.868, "c": 14.35}, "sites": [["Cu", "9d", 0.5, 0, 0.5], ["Mg", "3a", 0, 0, 0], ["Fe", "6c", 0, 0, 0.3804], ["O", "6c", 0, 0, 0.2496], ["O", "18h", 0.1579, 0.8421, 0.0891]], "relaxed_in": "r²SCAN+U (U = 3 eV on Cu and 2.5 eV on Fe)", "starting_structure": "a calculated one, made by putting other elements into a structure from the Materials Project or the Crystallography Open Database and relaxing it with the learned potential PET-OMat"}, "values": {"filled_shells": {"Cu 3d": {"electrons_per_atom": 9.0, "centre_eV": -4.91, "lower_mark_eV": -6.9, "upper_mark_eV": -2.5}, "Fe 3d": {"electrons_per_atom": 5.7, "centre_eV": -6.3, "lower_mark_eV": -7.7, "upper_mark_eV": -2.5}, "O 2p": {"electrons_per_atom": 5.2, "centre_eV": -3.83, "lower_mark_eV": -6.8, "upper_mark_eV": -1.6}}, "states_at_the_fermi_level_per_eV_per_atom": 0.24, "mean_states_per_eV_per_atom_in_ranges_from_the_fermi_level": {"−1.5 to 0 eV": 0.22, "−0.3 to 0 eV": 0.19, "0 to 0.3 eV": 0.36, "0 to 1.5 eV": 0.24}, "shares_at_the_fermi_level_percent": {"Cu 3d": 46, "O 2p": 46, "Fe 3d": 2, "the rest": 5}, "states_at_the_fermi_level_per_eV_per_atom_of_its_element": {"Cu 3d": 0.53, "Fe 3d": 0.039, "O 2p": 0.2}}, "ground_state": {"method": "r²SCAN+U", "program": "our DFT code", "energy_above_hull_meV_per_atom": 60, "magnetic_order": "ferrimagnetic"}, "notes_on_the_results": {"notes": ["Within 1.5 eV of the Fermi level the density of states, per eV and atom and averaged over about 0.1 eV, is highest (0.72) at the lower end of that range. Within 1.5 eV of the Fermi level it is lowest (0.000) at the upper end of that range.", "The remaining notes are on the crystal's structure and ground state.", "The electrons with a U may settle in several states, and this is the lowest that a search found in this cell.", "The crystal comes out as a metal with its U, which suits insulators: a U favours moments, and an order of charges or orbitals that would open a gap can be missed."]}, "run_times": {"this_property": ["Our DFT code, r²SCAN+U single point with density of states (14 atoms, 8×8×8 k-mesh, 14×14×14 k-mesh for the density of states, spin-polarised): 49 s on 16 vCPUs (AMD EPYC)."]}}